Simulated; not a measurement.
{"formula": "Ca3Y3Sn4", "space_group": "Amm2", "property": "electric field gradients and quadrupole couplings", "method": {"name": "r²SCAN", "program": "dft", "known_error": "In our tests on 74 crystals, 83 quadrupole couplings of various elements lay typically 10% from the measured ones, and within 25% four times in five, though small ones can be far off."}, "notes": ["The gradients are for atoms at rest. Vzz is the tensor's principal value of largest size. A coupling is the size of eQVzz/h, for the isotope's tabulated quadrupole moment Q (Stone, IAEA, INDC(NDS)-0833, 2021). A site's number counts its element's sites in the structure's order.", "Spin–orbit coupling is left out, which can move the gradients at and beside Sn. In our tests it moved some heavy elements' by next to nothing, and Bi's in Bi₂Se₃ by over half."], "structure": {"cell": {"a": 4.528, "b": 11.351, "c": 11.506}, "sites": [["Ca", "2a", 0, 0, 0], ["Ca", "4e", 0.5, 0.2483, 0.0754], ["Y", "2a", 0, 0, 0.6539], ["Y", "4d", 0, 0.1732, 0.3274], ["Sn", "2b", 0.5, 0, 0.2075], ["Sn", "2b", 0.5, 0, 0.456], ["Sn", "4e", 0.5, 0.1276, 0.8217]], "relaxed_in": "r²SCAN", "starting_structure": "a guess, made by putting other elements into a known structure and scaling its cell"}, "values": {"sites": {"Ca1": {"Vzz_1e21_V_per_m2": 0.87, "asymmetry": 0.7, "Vzz_axis": "along b", "isotope": "43Ca", "quadrupole_coupling_size_MHz": 0.862, "highest_NQR_line_MHz": 0.175}, "Ca2": {"Vzz_1e21_V_per_m2": 1.04, "asymmetry": 0.75, "Vzz_axis": "along a", "isotope": "43Ca", "quadrupole_coupling_size_MHz": 1.03, "highest_NQR_line_MHz": 0.207}, "Y1": {"Vzz_1e21_V_per_m2": 1.02, "asymmetry": 0.43}, "Y2": {"Vzz_1e21_V_per_m2": 3.26, "asymmetry": 0.3}, "Sn1": {"Vzz_1e21_V_per_m2": 18.7, "asymmetry": 0.09}, "Sn2": {"Vzz_1e21_V_per_m2": 16.1, "asymmetry": 0.11}, "Sn3": {"Vzz_1e21_V_per_m2": 17.1, "asymmetry": 0.02}}}, "ground_state": {"method": "r²SCAN", "program": "dft", "energy_above_hull_meV_per_atom": 92, "magnetic_order": "none"}, "notes_on_the_results": {"notes": ["At Y1, Y2, Sn1, Sn2 and Sn3, a coarser mesh of k-points may change the gradient by up to a quarter, or by 0.04 × 10²¹ V/m² where it is small."]}, "run_times": {"this_property": ["r²SCAN single point with electric field gradients, 2 runs (10 atoms): 22 s (640 k-points) and 31 s (1,300 k-points) on 16 vCPUs."]}}